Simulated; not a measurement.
{"formula": "PtAs2", "space_group": "Pa-3", "property": "point defect", "of": {"defect": "Si on As's site"}, "method": {"name": "HSE06 supercell at one k-point, with the atoms held where r²SCAN left them after a search in PBEsol, and corrected for its size", "program": "VASP 6.6.1, with our DFT code for the band gap and the permittivities, and pydefect 0.10.1 for the correction", "known_error": "Only two deep acceptors' levels were checked, which were 0.06 and 0.13 eV deeper than measured."}, "notes": ["Charges from +1 to −1 were calculated, in a supercell of 48 atoms whose images lie 10.4 Å apart. There, at one mean-value k-point, away from Γ, VASP relaxed eight defect structures with PBEsol, and then, with r²SCAN, the best at each charge that the defect held. A relaxation stops, often at its first step in the second functional, once it is predicted to gain under 4 meV more in the first or 8 meV in the second, and that gain is counted. One that runs out of steps may have up to 50 meV left. The size correction (after Kumagai and Oba) uses a static permittivity of 27.", "This method can miss carriers that trap themselves on low-spin Co in its oxides, so it may miss one on Pt here, and a shallow level may in truth be deep.", "Only the nearest neighbours are listed, so longer bonds may be left out.", "A shallow level's depth isn't the hybrid's own, since the model takes its mass and permittivity from the study in r²SCAN."], "caution": "Some of these results are doubtful; see the notes after them.", "structure": {"cell": {"a": 6.009}, "sites": [["Pt", "4a", 0, 0, 0], ["As", "8c", 0.384, 0.384, 0.384]], "relaxed_in": "r²SCAN", "starting_structure": "a measured one from the Crystallography Open Database"}, "values": {"host_band_gap_eV": 0.61, "stable_charges": [0, -1], "transition_levels": [{"charges": "0/-1", "above_valence_band_eV": 0.0, "below_conduction_band_eV": 0.61, "kind": "shallow acceptor"}]}, "ground_state": {"method": "r²SCAN", "program": "our DFT code", "energy_above_hull_meV_per_atom": 0, "magnetic_order": "none"}, "notes_on_the_results": {"notes": ["VASP then ran HSE06 on two of the defect's structures and on the perfect cell, with the atoms held. Those are the states that were stable in r²SCAN or might become so, and the hybrid hasn't tested any other charge. The valence-band top is the perfect cell's highest level, moved by r²SCAN's step from its k-point to the true top, and the gap of 0.6 eV is HSE06's by our DFT code. These values leave out spin–orbit coupling, which widens the ground state's gap by 0.02 eV.", "As the Fermi level rises through the gap, the defect's charge goes from 0 to −1. (0/−1) is shallow: no deeper state of its hole was found, and a hydrogen-like model with a calculated band mass of 0.22 free-electron masses binds it by under 0.01 eV. No positive state was found to be stable in the gap.", "Counting from the valence-band top, the study from r²SCAN's energies, in the same gap, has (0/−1) shallow, under 0.01 eV from the valence-band top by a hydrogen-like model.", "At a charge of −1, it has 1 As at 2.38 Å and 3 Pt at 2.46 Å, where As had 1 As at 2.42 Å and 3 Pt at 2.51 Å.", "In HSE06 some of the charge is in a band at a charge of 0, so that state is left out.", "These further numbers aren't settled. A state at a charge of 0 isn't counted, since some of the charge is in a band. If it is counted, then by HSE06's own states, at 0 and −1, (0/−1) lies 0.01 eV above the valence-band top. The energy of so spread a hole depends on the cell. At its one k-point, the perfect crystal's highest filled level lies 0.31 eV below the valence-band top, and the hole gains up to 0.15 eV by exchange with itself.", "The remaining notes are on the crystal's structure and ground state.", "In r²SCAN, a gap as narrow as this crystal's is often half the real one, or less."]}, "run_times": {"this_property": ["Our DFT code, r²SCAN single point (12 atoms, 54 k-points): 7 s on 4 vCPUs (AMD EPYC).", "Our DFT code, HSE06 single point with band energies (12 atoms, 5×5×5 k-mesh, bands at 3 k-points): 2.0 min on 16 vCPUs (AMD EPYC).", "Our DFT code, r²SCAN single point with band energies (12 atoms, 5×5×5 k-mesh, bands at 4 k-points): 7 s on 4 vCPUs (AMD EPYC).", "Our DFT code, r²SCAN DFPT Γ-point phonons, permittivity and Born charges with their ground state (12 atoms, 5×5×5 k-mesh, further k-points of its own for the field's response): 61 s on 16 vCPUs (Intel Xeon).", "pydefect, finite-size charge corrections, 8 runs: 2 to 3 s each on 4 vCPUs (AMD EPYC), summing to 17 s.", "Its runs, timed or not, include those on the perfect crystal, and the semilocal search for the defect's structures."]}}